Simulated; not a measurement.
{"formula": "Hf2MnPd9", "space_group": "P4/mmm", "property": "Bader charges", "method": {"name": "r²SCAN, with Bader's analysis of the density", "program": "our DFT code", "known_error": "In our tests on over 100 crystals, our DFT code's and VASP's mean charges of an element differed by 0.01 e in the median, and by about 0.3 e at most, in perchlorates, where our DFT code's match a calculation with all the electrons."}, "notes": ["Sites are numbered by element in the order of the structure's list, and are given only where an element's atoms differ by 0.05 e or more.", "A Bader charge is not an oxidation state: in a salt it's usually smaller, and in an alloy it also counts how the atoms share the space.", "Our own script averages the atoms' charges, and gives any maximum of the density on a bond between two like atoms of a non-metal or metalloid to those atoms.", "Electrons between the atoms, as in an electride, count as an atom's unless the density has a maximum there.", "The values leave out spin–orbit coupling.", "The remaining notes are on the crystal's structure and ground state.", "r²SCAN can give a metal moments that are too large, or that the real one lacks, and can choose the wrong order."], "structure": {"cell": {"a": 3.961, "c": 11.862}, "sites": [["Hf", "2g", 0, 0, 0.3276], ["Mn", "1a", 0, 0, 0], ["Pd", "1c", 0.5, 0.5, 0], ["Pd", "2e", 0, 0.5, 0.5], ["Pd", "2h", 0.5, 0.5, 0.3337], ["Pd", "4i", 0, 0.5, 0.166]], "relaxed_in": "r²SCAN", "starting_structure": "a calculated one from the Alexandria database"}, "values": {"mean_charges_e": {"Hf": 1.85, "Mn": 0.93, "Pd": -0.51}, "charges_of_unlike_sites_e": {"Pd1": -0.38, "Pd2": -0.57, "Pd3": -0.58, "Pd4": -0.49}, "mean_basin_volumes_Å3": {"Hf": 12.3, "Mn": 11.4, "Pd": 16.7}}, "ground_state": {"method": "r²SCAN", "program": "our DFT code", "energy_above_hull_meV_per_atom": 0, "magnetic_order": "ferromagnetic"}, "run_times": {"this_property": ["Our DFT code, r²SCAN single point with Bader charges (12 atoms, 648 k-points, spin-polarised): 44 s on 16 vCPUs (AMD EPYC)."]}}